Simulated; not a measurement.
{"series": "Decomposition of M(C2H4)2Cp in the gas", "what_changes": "the metal M", "about": "These values are gathered from the members' own records, and the series may have further members that aren't given here. A pair of members is compared in the methods that have both. The methods disagree on it if two put it in opposite orders, each by more than any stated margin, and it's otherwise too close to tell if one is within that margin. Signs are counted likewise. A percentage is null where the mean size is within the margin. Agreement between methods doesn't show that they're right.", "quantities": [{"quantity": "log10 of the forward rate per second of the first step of decomposition, or of a ceiling on it, at 300 °C", "methods_and_checks": ["Single points in Gaussian bases in the DFT code, on PBE0-D3(BJ) structures, for the single steps that a search with the learned potential OrbMol-v2 found likeliest. Saddles have transition-state theory's rates, and bonds that break without one a ceiling, from rejoining at every collision. The rates are for 10 Pa of the vapour in 100 Pa of N2, and are forward ones alone, so less is lost where the products rejoin. Surfaces, chains and routes of several steps aren't counted, and can be far faster. Against 5 measured rates of silanes' and aluminium alkyls' eliminations at high pressure, the rates were off by a mean factor of 18.1 in ωB97M-V, 19.8 in PBE0-D3(BJ) and 86.0 in r²SCAN-D4. As free-energy barriers, in ωB97M-V, 8 differences between them of over 0.2 eV (0.68 on average) were 29% off, and 100% had the right sign. So ωB97M-V missed our pass mark (tenfold, with differences under 50% off and 85% right in sign). No transition metal's rate was checked, nor the slowing at low pressure."], "members": [{"member": "Rh(C2H4)2Cp", "note": "In ωB97M-V at 300 °C the fastest is Rh(C2H4)2Cp → Rh(C2H4)Cp + C2H4, which has only a ceiling. It's for single molecules, with no oligomer counted. Its own record has doubts.", "ωB97M-V": 3.8, "PBE0-D3(BJ)": 2.6, "r²SCAN-D4": 1.7, "ωB97M(2)": 1.7, "CCSD(T)": 2.4}, {"member": "Ir(C2H4)2Cp", "note": "In ωB97M-V at 300 °C the fastest is Ir(C2H4)2Cp → Ir(C2H4)Cp + C2H4, which has only a ceiling. It's for single molecules, with no oligomer counted. Its own record has doubts.", "ωB97M-V": 0.3, "PBE0-D3(BJ)": -0.6, "r²SCAN-D4": -0.4, "ωB97M(2)": -1.2, "CCSD(T)": -0.1}], "agreement": {"margin": 0.5, "all methods": {"on_each_member's_sign": {"agree": 1, "disagree": 0, "too_close_to_tell": 1}, "on_each_pair's_order": {"agree": 1, "disagree": 0}}, "PBE0-D3(BJ) against ωB97M-V": {"on_each_member's_sign": {"agree": 1, "disagree": 0, "too_close_to_tell": 1}, "on_each_pair's_order": {"agree": 1, "disagree": 0}, "mean_difference": -1.05, "mean_absolute_difference_as_percent_of_the_mean_size": 51.2, "mean_absolute_difference_in_changes_between_members_as_percent_of_their_mean_size": 8.6}, "r²SCAN-D4 against ωB97M-V": {"on_each_member's_sign": {"agree": 1, "disagree": 0, "too_close_to_tell": 1}, "on_each_pair's_order": {"agree": 1, "disagree": 0}, "mean_difference": -1.4, "mean_absolute_difference_as_percent_of_the_mean_size": 68.3, "mean_absolute_difference_in_changes_between_members_as_percent_of_their_mean_size": 40.0}, "ωB97M(2) against ωB97M-V": {"on_each_member's_sign": {"agree": 1, "disagree": 0, "too_close_to_tell": 1}, "on_each_pair's_order": {"agree": 1, "disagree": 0}, "mean_difference": -1.8, "mean_absolute_difference_as_percent_of_the_mean_size": 87.8, "mean_absolute_difference_in_changes_between_members_as_percent_of_their_mean_size": 17.1}, "CCSD(T) against ωB97M-V": {"on_each_member's_sign": {"agree": 1, "disagree": 0, "too_close_to_tell": 1}, "on_each_pair's_order": {"agree": 1, "disagree": 0}, "mean_difference": -0.9, "mean_absolute_difference_as_percent_of_the_mean_size": 43.9, "mean_absolute_difference_in_changes_between_members_as_percent_of_their_mean_size": 28.6}}}]}